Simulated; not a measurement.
{"material": "A free film of wurtzite (P6₃mc) ZnO with (10-10) faces, 6 layers of cations thick, in a 2×1 cell, at its crystal's own lattice, with 1 × (O added as a peroxide) on each face of the cell", "series": ["A free film of wurtzite (P6₃mc) ZnO with (10-10) faces, 6 layers of cations thick, in a 2×1 cell, at its crystal's own lattice, with both faces ended alike. What changes is the ending."], "method": "Plane-wave PAW DFT in VASP 6.6.1, with static nuclei and a 600 eV cutoff, on a neutral periodic film of Zn24O26 with 14 Å of vacuum and a dipole correction. It was cut from the crystal's r²SCAN+rVV10 structure (indexed on a cell of 3.231, 3.231 and 5.200 Å at 90.0°, 90.0° and 120.0°), with a face of 6.461 × 5.200 Å at 90.0°. Energies are on a 3×2 k-mesh that is shifted off Γ. Levels are on a 3×4 one with Γ, which can miss a band's edge, and so are HSE06's energies, as differences from r²SCAN+rVV10's. One-shot HSE06 is HSE06's energy and levels on r²SCAN+rVV10's orbitals, without self-consistency. There is no vibrational energy, substrate or electrode. The learned potential PET-MAD, with an electrostatic term of ours, relaxed 501 arrangements of a face on 2 cuts of the crystal, with the inside held, and then 51 whole films. With its steps, r²SCAN+rVV10 relaxed 2 structures, and this is the lowest that keeps the phase. The others ended +0.14 eV from it. No larger cell was searched, and no other phase unless the film fell into it. Its cations were cut only as they can be in the face's smallest cell. Every atom was free, with no symmetry. The other functionals' values are single points on that structure and on its crystal's. By our own marks, a film keeps its phase if at most a twentieth of its middle layers' bonds break, as few are new, and as vectors they lie within 0.28 Å of the crystal's on average. A bond that moves by over 1.2 Å counts as broken.", "known_errors": ["We have no measured energy for this sort of ending.", "The crystals' ionisation energies in HSE06, one-shot or self-consistent, against 9 from photoemission on oxides and GaN: 7% off on average (our mark is 10%), and 3 are too large in size; the changes between them are 71% off (mark 50%), and 24 of 27 go the right way. This missed our marks.", "A search with twice the effort, from another seed, found a lower form, by over 0.02 J/m², in 3 of 34 films with an ending or moved ions that keep their phase. The largest gain was 0.09 J/m², or 8% of their mean surface energy.", "The records give the forms so found, but a film with no such start may have missed as much.", "In PBEsol, Quantum ESPRESSO's energies for each area differ from VASP's by 1.1% on average, in 82 of our bare films.", "On average over the 27 of our bare ZnO films that had both, one-shot HSE06 differs from self-consistent HSE06 by 0.4% in the energy for each area, +0.32 eV (+5.0%) in the ionisation energy and +0.09 eV (+3.4%) in the gap."], "thickness_at_the_crystal's_density_nm": 1.68, "r²SCAN+rVV10_phase": "Of the 48 bonds that its middle has as cut, it has broken 0, and it has made 0 new. As vectors they lie 0.01 Å from the crystal's. The coordination there is 4.0. So it keeps its phase.", "energies": {"about": "The film's energy over that of its crystal and the gases, for the area of its two faces, so it's their mean. The cell takes up 1 O2, as free molecules at 0 K.", "surface_energy_J_per_m2": {"r²SCAN+rVV10": 1.753, "r²SCAN": 1.607, "PBEsol": 1.44, "LDA": 1.482, "one-shot HSE06": 1.528, "spread_as_percent_of_the_main_value": 18}, "the_compound's_usual_phase": "wurtzite (P6₃mc)", "the_film's_energy_over_that_phase's_crystal_and_the_gases_meV_per_cation": {"r²SCAN+rVV10": 306.4, "r²SCAN": 280.9, "PBEsol": 251.6, "LDA": 258.9, "one-shot HSE06": 267.0}, "coverage": "2.98 × (O added as a peroxide) per nm²", "energy_of_the_change_from_the_bare_film_eV": {"for": "each (O added as a peroxide)", "r²SCAN+rVV10": 0.966, "r²SCAN": 1.028, "PBEsol": 0.923, "LDA": 0.73, "one-shot HSE06": 1.089, "methods_agree_on_the_sign": "yes"}}, "r²SCAN+rVV10_stress": {"about": "The film's stress beyond its crystal's, as the mean of its two faces. It's positive where a face would shrink, and x is along the cell's first axis.", "surface_stress_N_per_m": {"xx": -1.41, "yy": -0.2, "xy": 0.01}}, "r²SCAN+rVV10_polarisation": {"cations'_mean_shift_against_the_anions_along_x_y_and_the_normal_A": {"in_the_crystal": [0.0, 0.624, 0.0], "in_the_film's_middle": [0.0, 0.625, 0.0]}, "about_that_shift": "The film's is the crystal's, plus the mean change in each middle cation's offset from the centre of the 5 anions that are its nearest in the unstrained crystal.", "that_shift_in_the_middle_along_the_crystal's_as_percent_of_it": 100}, "levels_eV": {"the_top's_vacuum_over_the_bottom's": {"r²SCAN+rVV10": 0.0, "r²SCAN": 0.0, "PBEsol": 0.0, "LDA": 0.0}, "about_the_edges": "Against the vacuum beside each face. The film's own edges are its last filled and first empty levels, wherever in the film they lie. The crystal's edges are those of the bulk, placed by the mean potential at the middle layers' cations, so they leave out surface states and confinement.", "the_film's_own_edges": {"r²SCAN+rVV10": {"top": {"ionisation_energy": 6.41, "electron_affinity": 5.7}, "bottom": {"ionisation_energy": 6.41, "electron_affinity": 5.71}, "gap": 0.71}, "one-shot HSE06": {"top": {"ionisation_energy": 7.43, "electron_affinity": 5.42}, "bottom": {"ionisation_energy": 7.43, "electron_affinity": 5.42}, "gap": 2.01}}, "the_crystal's_edges": {"r²SCAN+rVV10": {"top": {"ionisation_energy": 7.2, "electron_affinity": 6.02}, "bottom": {"ionisation_energy": 7.21, "electron_affinity": 6.02}, "gap": 1.19}, "one-shot HSE06": {"top": {"ionisation_energy": 8.26, "electron_affinity": 5.69}, "bottom": {"ionisation_energy": 8.27, "electron_affinity": 5.69}, "gap": 2.58}}, "change_in_the_crystal's_ionisation_energy_from_the_bare_film_as_the_faces'_mean": {"r²SCAN+rVV10": 0.95, "one-shot HSE06": 0.95, "methods_agree_on_the_sign": "yes"}, "a_triplet's_energy_over_this_state_in_r²SCAN+rVV10": "about 2.2. "}, "r²SCAN+rVV10_structure": {"about": "Coordinations are Hoppe's effective ones, with their weighted bond lengths. An anion's charge is Bader's, with its hydrogens'. A face's anions are those down to 1.2 Å under its outer layer of cations.", "space_group_within_0.05_A": "Pmn2_1", "its_cut_leaves_two_like_faces": true, "the_crystal": {"coordination": 4.0, "bond_A": 1.969, "bader_charge_e": 1.27, "anions": ["4 O on 4 cations at 1.97 Å, -1.27 e"]}, "layers_of_cations_from_the_top": {"coordination": [3.5, 4.0, 4.0, 4.0, 4.0, 3.5], "bond_A": [1.929, 1.969, 1.969, 1.969, 1.969, 1.93], "bader_charge_e": [1.26, 1.27, 1.27, 1.27, 1.27, 1.26]}, "spacings_between_them_A": [2.778, 2.792, 2.796, 2.791, 2.779], "their_changes_from_the_crystal's_percent": [-0.7, -0.2, 0.0, -0.2, -0.7], "each_face's_anions_and_any_foreign_ones_inside": {"top": ["1 O on 3 cations at 1.87 Å, -1.20 e", "2 O on 4 cations at 1.96 Å, -1.26 e", "1 O of a peroxide on 1 cation at 1.88 Å, -0.57 e", "1 O of a peroxide on 2 cations at 1.94 Å, -0.75 e"], "bottom": ["1 O on 3 cations at 1.87 Å, -1.20 e", "2 O on 4 cations at 1.96 Å, -1.26 e", "1 O of a peroxide on 1 cation at 1.88 Å, -0.57 e", "1 O of a peroxide on 2 cations at 1.94 Å, -0.75 e"]}, "cell_A": [[6.461, 0.0, 0.0], [0.0, 5.2, 0.0], [0.0, 0.0, 31.1]], "fractional_positions": {"O": "0.0024 0.7548 0.7751; 0.0021 0.9623 0.7416; 0.5020 0.8740 0.7403; 0.7520 0.3751 0.7092; 0.2523 0.3751 0.7092; 0.7531 0.8765 0.6505; 0.2517 0.8765 0.6504; 0.5024 0.3762 0.6199; 0.0023 0.3754 0.6193; 0.5027 0.8765 0.5604; 0.0026 0.8765 0.5603; 0.2530 0.3764 0.5297; 0.7522 0.3764 0.5297; 0.2521 0.8764 0.4703; 0.7529 0.8764 0.4703; 0.5025 0.3766 0.4397; 0.0026 0.3766 0.4396; 0.5021 0.8760 0.3807; 0.0022 0.8768 0.3801; 0.7514 0.3774 0.3495; 0.2528 0.3774 0.3495; 0.7522 0.8771 0.2908; 0.2517 0.8771 0.2907; 0.0016 0.3764 0.2597; 0.5016 0.4647 0.2583; 0.5013 0.2571 0.2249", "Zn": "0.0022 0.4545 0.7413; 0.5021 0.5226 0.7316; 0.7404 0.9926 0.7117; 0.2636 0.9925 0.7116; 0.7544 0.4979 0.6489; 0.2502 0.4979 0.6489; 0.5024 0.9957 0.6206; 0.0023 0.9957 0.6205; 0.5026 0.4967 0.5598; 0.0026 0.4971 0.5593; 0.2527 0.9964 0.5303; 0.7526 0.9964 0.5303; 0.2526 0.4963 0.4697; 0.7526 0.4964 0.4696; 0.5025 0.9970 0.4406; 0.0026 0.9966 0.4402; 0.5021 0.4961 0.3795; 0.0022 0.4961 0.3794; 0.7500 0.9987 0.3511; 0.2542 0.9988 0.3511; 0.7631 0.4945 0.2884; 0.2400 0.4947 0.2884; 0.0020 0.0249 0.2683; 0.5020 0.9564 0.2586"}}, "run_times": ["a crystal's r²SCAN+rVV10 relaxation in VASP, with steps from PET-MAD (4 atoms): 283 s on 8 vCPUs (AMD EPYC).", "a search of the faces with the learned potential PET-MAD, 7 runs (24 to 50 atoms): 101 to 250 s each on 16 vCPUs (AMD EPYC, Intel Xeon).", "a film's r²SCAN+rVV10 relaxation in VASP, with steps from PET-MAD, 2 runs (24 atoms): 346 to 435 s each on 16 vCPUs (Intel Xeon).", "a film's r²SCAN+rVV10 relaxation in VASP, with steps from PET-MAD, 3 runs (50 atoms): 1,018 to 2,138 s each on 32 vCPUs (AMD EPYC, Intel Xeon).", "relaxations with the learned potential PET-MAD, 3 runs (24 to 50 atoms): 13 to 28 s each on 8 vCPUs (AMD EPYC, Intel Xeon).", "a film's single points in VASP, in r²SCAN+rVV10, r²SCAN, PBEsol and the LDA, with Bader's charges by critic2 (50 atoms): 1,278 s on 32 vCPUs (AMD EPYC).", "a film's r²SCAN+rVV10 single point in VASP, as a triplet (50 atoms): 2,686 s on 32 vCPUs (AMD EPYC).", "a film's one-shot HSE06 single point in VASP, after one in r²SCAN+rVV10 (50 atoms): 1,548 s on 32 vCPUs (AMD EPYC).", "a crystal's single points in VASP, in r²SCAN+rVV10, r²SCAN, PBEsol and the LDA, with Bader's charges by critic2, 3 runs (4 to 8 atoms): 141 to 281 s each on 8 vCPUs (AMD EPYC, Intel Xeon).", "a crystal's one-shot HSE06 single point in VASP, after one in r²SCAN+rVV10 (8 atoms): 327 s on 16 vCPUs (AMD EPYC).", "a crystal's one-shot HSE06 single point in VASP, after one in r²SCAN+rVV10, 2 runs (4 atoms): 348 to 370 s each on 8 vCPUs (AMD EPYC).", "a film's single points in VASP, in r²SCAN+rVV10, r²SCAN, PBEsol and the LDA, with Bader's charges by critic2 (24 atoms): 473 s on 16 vCPUs (AMD EPYC).", "a film's r²SCAN+rVV10 single point in VASP, as a triplet (24 atoms): 485 s on 16 vCPUs (Intel Xeon).", "a film's one-shot HSE06 single point in VASP, after one in r²SCAN+rVV10 (24 atoms): 803 s on 16 vCPUs (AMD EPYC).", "a molecule's r²SCAN+rVV10 relaxation in VASP, with steps from PET-MAD, and its single points in the other functionals (2 atoms): 832 s on 16 vCPUs (AMD EPYC)."]}